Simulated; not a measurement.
{"formula": "SrCrO3", "space_group": "P4/mbm", "property": "refractive index and optical absorption", "method": {"name": "r²SCAN+U by independent particles, moved to HSE06's gap, without excitons, local fields, phonons or spin–orbit coupling", "program": "dft", "known_error": "We have no test on magnets, and in our tests on 54 other crystals with direct gaps over 1.2 eV, it missed the refractive index measured below the gap by 3% on average."}, "notes": ["HSE06 can hold up moments and open a false gap in a compound that is really a metal, as many with one d electron or a mixed valence are.", "The onsets share the error of HSE06's gap. In our tests on 44 magnetic insulators of 3d metals, HSE06 missed the measured gap, mostly an edge of absorption, by 0.7 eV on average, and was usually too wide.", "The remaining notes are on the crystal's structure and ground state.", "r²SCAN+U can choose the wrong magnetic order, or give one to a crystal that really has none."], "caution": "Some of these results are doubtful; see the notes after them.", "values": {"refractive_index_at_long_wavelengths": 2.6, "electronic_permittivity": 6.75, "refractive_index_at_589_nm": 3.08, "refractive_index_at_589_nm_by_polarisation": {"across c": 2.97, "along c": 3.29}, "abbe_number": null, "onset_of_direct_absorption_at_1_per_μm_eV": 2.45, "onset_above_band_gap_eV": 0.35, "onset_of_direct_absorption_at_10_per_μm_eV": 2.6, "direct_absorption_at_589_nm_per_μm": 0, "efficiency_of_an_ideal_solar_cell_0.5_μm_thick_by_direct_absorption_percent": 14.9}, "structure": {"cell": {"a": 5.439, "c": 3.775}, "sites": [["Sr", "2a", 0, 0, 0], ["Cr", "2c", 0, 0.5, 0.5], ["O", "2d", 0, 0.5, 0], ["O", "4h", 0.2437, 0.7437, 0.5]], "relaxed_in": "r²SCAN+U (U = 1 eV on Cr)", "starting_structure": "a calculated one from the Open Quantum Materials Database"}, "ground_state": {"method": "r²SCAN+U", "program": "dft", "energy_above_hull_meV_per_atom": 31, "magnetic_order": "antiferromagnetic"}, "notes_on_the_results": {"notes": ["Every transition is moved up by 1.60 eV, which makes the least direct gap 2.15 eV, as in HSE06. The band gap in HSE06 is 2.10 eV, and without phonons nothing is absorbed between the two. The calculated cell, of 20 atoms, is nearly 2 copies of a smaller one, whose bands it folds together, so the least direct gap here may be an indirect gap of that smaller cell.", "The transition across r²SCAN+U's least direct gap is forbidden or nearly so: its Kane energy 2|p|²/m is under 0.01 eV. No transition at that point up to 3.0 eV higher has a mean Kane energy of 1 eV.", "Some polarisation reaches 1 per μm at 2.19 eV, and each has done so by 2.28 eV. But they don't all reach it at once until 2.53 eV. By axis, it is first reached at 2.19 eV across c and 2.28 eV along c.", "Up to 9 eV, the mean ε₂, smoothed by 0.1 eV, has peaks of 18 at 2.7 eV, 5.1 at 3.9 eV, 7.2 at 5.3 eV and 4.3 at 8.1 eV.", "The mean index rises by 1.3577 from 656 to 486 nm, for an Abbe number of 1.5, which doesn't count, since the crystal absorbs at or near those wavelengths.", "Sunlight (AM1.5G) offers 12.6 mA/cm² above the band gap of 2.10 eV, of which a film 500 nm thick on a mirror, with no reflection at its front, absorbs 9.0 by direct transitions. With only the radiative loss of a perfect absorber with that gap, a film's efficiency would be 14.9%. That is as uncertain as the absorption near the edge.", "The shift exceeds the gap that it corrects, so the strength of the absorption near the edge is uncertain. Where that absorption is strong, the index is uncertain too, even at long wavelengths. In a magnet one shift for all transitions is crude, and those within an ion's own shell, which colour many such crystals, are missing.", "The remaining notes are on the crystal's structure and ground state.", "The crystal's structure is within 0.1 Å of space group Pm-3m.", "The crystal's relaxation began in space group Pnma with 20 atoms in the primitive cell, and ended within 0.03 Å of the higher symmetry of space group P4/mbm.", "In our tests on oxides of tetravalent or pentavalent Cr, so narrow a gap in r²SCAN with a U was typically a quarter of HSE06's. So it may be several times too narrow, though the only one that we could set against measurement was too wide."]}, "run_times": {"this_property": ["HSE06 single point with band energies (20 atoms, 32 k-points, bands at 3 k-points, spin-polarised): 83 s on 16 vCPUs (Intel Xeon).", "r²SCAN+U single point with independent-particle optics (20 atoms, 200 k-points, 100-point k-mesh for the optics, 177 bands, k·p interpolation between the k-points, spin-polarised): 1.8 min on 16 vCPUs (Intel Xeon).", "r²SCAN+U single point with independent-particle optics (20 atoms, 200 k-points, 1 k-point for the optics, 65 empty bands, spin-polarised): 37 s on 16 vCPUs (AMD EPYC).", "Together these used 61 vCPU-minutes."]}}